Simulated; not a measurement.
{"formula": "SrPtV2O8", "space_group": "P-3m1", "property": "effective masses", "method": {"name": "r²SCAN without spin–orbit coupling or phonons, as the bare bands' conductivity masses, averaged over each edge's carriers at 300 K", "program": "The DFT code and BoltzTraP2 26.3.1", "known_error": "We have no test on the edges of a gap that may lie between d levels, whose masses depend strongly on the functional."}, "notes": ["A carrier's mass is the harmonic mean over directions.", "The distance to the next band is the least at one k-point, among the states within 0.1 eV of the edge.", "Spin–orbit coupling on its heavy atoms can change the masses markedly.", "Values are capped at 50 mₑ. A heavier mass is only rough, and the interpolation's noise can make it far too light.", "Coordinates of k are in the reciprocal axes of the conventional cell.", "The remaining notes are on the crystal's structure and ground state.", "In our tests on thirteen oxides of pentavalent V, the gap in r²SCAN was from 13% narrower than the measured one to 30% wider, and more often wider."], "values": {"electron_mass_mₑ": 2.8, "electron_masses_by_direction_mₑ": {"in the ab plane": 1.9, "along c": "over 50"}, "electron_density_of_states_mass_mₑ": 14, "effective_density_of_conduction_states_at_300_K_per_cm3": 1.3e+21, "conduction_bottom_at": "near k = (0.22, 0.21, 0.08)", "distance_to_the_next_conduction_band_eV": 0.0, "hole_mass_mₑ": 2.0, "hole_masses_by_direction_mₑ": {"in the ab plane": 1.7, "along c": 3.4}, "hole_density_of_states_mass_mₑ": 4.2, "effective_density_of_valence_states_at_300_K_per_cm3": 2.1e+20, "valence_top_at": "L", "distance_to_the_next_valence_band_eV": 0.21}, "structure": {"cell": {"a": 5.497, "c": 6.803}, "sites": [["Sr", "1a", 0, 0, 0], ["Pt", "1b", 0, 0, 0.5], ["V", "2d", "1/3", "2/3", 0.2453], ["O", "2d", "1/3", "2/3", 0.005], ["O", "6i", 0.1587, 0.8413, 0.3152]], "relaxed_in": "r²SCAN", "starting_structure": "a calculated one from the Alexandria database"}, "ground_state": {"method": "r²SCAN", "program": "dft", "energy_above_hull_meV_per_atom": 51, "magnetic_order": "none"}, "notes_on_the_results": {"notes": ["Electrons, whose edge lies at a point near k = (0.22, 0.21, 0.08): 1.89 mₑ in the ab plane and 74 along c, with a harmonic mean of 2.80. Their density-of-states mass, with all bands and valleys, is 14.2 mₑ. At the edge's own wavevector, the next band lies 0.21 eV higher. Among the states within 0.1 eV of the edge, that vertical distance falls to zero."]}, "run_times": {"this_property": ["r²SCAN single point with band energies, 3 runs (12 atoms, 72 k-points): from 9 s (bands at 1 k-point) to 12 s (bands at 29 k-points) on 4 vCPUs (AMD EPYC), summing to 33 s.", "r²SCAN single point with band energies, 4 runs (12 atoms, 72 k-points): from 7 s (bands at 233 k-points) to 13 s (bands at 320 k-points) on 16 vCPUs (AMD EPYC), summing to 41 s.", "BoltzTraP2, band interpolation and Boltzmann transport (12 atoms, 5 bands, 519 irreducible k-points): 16 s on 4 vCPUs (AMD EPYC).", "Together these used 14 vCPU-minutes."]}}